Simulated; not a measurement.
{"formula": "VCl3", "space_group": "P-1", "property": "electronic permittivity and Born charges", "method": {"name": "HSE06 perturbation theory, with the ions held, on the structure from r²SCAN+U+rVV10 (U = 1 eV on V), in its magnetic order", "program": "dft", "known_error": "In our tests of HSE06 on 15 magnetic insulators, beside four in which it gave no value or didn't finish, the electronic permittivity was typically 6% from the measured one, and no crystal's mean error was much over 10%, except in two compounds of Eu, whose values were 20 and 51% too high, but no tested crystal was made of layers or chains."}, "notes": ["The indices and the reflectance, at normal incidence, hold well below the gap and above the vibrations, and the polarisability is by Clausius and Mossotti's relation. A single permittivity is a mean over directions, and the single index and the reflectance follow from the mean electronic permittivity. The principal indices are listed lowest first, and the birefringence is their spread.", "Tensors have x along a and y in the plane of a and b, and a Born tensor is that of the atom at its site's listed position, with a row for each direction of the field. An element's sites are numbered in the structure's order.", "The structure's stability wasn't tested in HSE06.", "The remaining notes are on the crystal's structure and ground state.", "In our tests on five chlorides and bromides, the gap in r²SCAN with a U was up to 1.5 eV too narrow.", "r²SCAN+U+rVV10 can choose the wrong magnetic order, or give one to a crystal that really has none.", "With a U, an order of the d orbitals can distort a crystal far more than it really does."], "caution": "Some of these results are doubtful; see the notes after them.", "values": {"electronic_permittivity": 3.62, "refractive_index": 1.9, "principal_refractive_indices": [1.752, 1.972, 1.976], "birefringence": 0.224, "reflectance_below_the_gap": 0.097, "electronic_polarisability_Å3_per_formula_unit": 10.3, "electronic_permittivity_tensor": [[3.89, 0.02, -0.08], [0.02, 3.87, 0.13], [-0.08, 0.13, 3.1]], "born_charges_e": [{"site": "V", "mean": 3.07, "tensor": [[3.68, 0.03, -0.17], [0.02, 3.63, 0.28], [-0.16, 0.26, 1.89]]}, {"site": "Cl1", "mean": -1.0, "tensor": [[-0.6, 0.01, -0.31], [-0.01, -1.77, -0.15], [-0.28, -0.17, -0.63]]}, {"site": "Cl2", "mean": -1.06, "tensor": [[-1.58, -0.53, 0.2], [-0.53, -0.99, -0.33], [0.16, -0.26, -0.61]]}, {"site": "Cl3", "mean": -1.0, "tensor": [[-1.49, 0.49, 0.28], [0.52, -0.88, 0.2], [0.28, 0.17, -0.64]]}]}, "structure": {"cell": {"a": 6.045, "b": 6.046, "c": 6.729, "alpha": 64.07, "beta": 63.37, "gamma": 61.17}, "sites": [["V", "2i", 0.1708, 0.171, 0.0005], ["Cl", "2i", 0.0661, 0.4189, 0.2364], ["Cl", "2i", 0.2229, 0.9326, 0.7671], ["Cl", "2i", 0.4251, 0.7763, 0.2366]], "relaxed_in": "r²SCAN+U+rVV10 (U = 1 eV on V)", "starting_structure": "a measured one from the Crystallography Open Database"}, "ground_state": {"method": "r²SCAN+U+rVV10", "program": "dft", "energy_above_hull_meV_per_atom": 0, "magnetic_order": "antiferromagnetic"}, "notes_on_the_results": {"notes": ["Light that passes straight through the layers has indices of 1.963 and 1.976, which differ by 0.013.", "Where the gap without exact exchange is narrow or closed, as it is here, HSE06's electronic permittivity can be far off.", "The remaining notes are on the crystal's structure and ground state.", "The crystal's relaxation began in space group R-3 with 8 atoms in the primitive cell, and didn't keep that symmetry."]}, "run_times": {"this_property": ["HSE06 single point (16 atoms, 24 k-points, spin-polarised): 18 min on 16 vCPUs (AMD EPYC).", "HSE06 DFPT permittivity and Born charges with their ground state (16 atoms, 24 k-points, spin-polarised): 95 min on 32 vCPUs (AMD EPYC).", "Together these used 56 vCPU-hours."]}}